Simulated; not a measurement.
{"formula": "Li2NiPdCd2In2", "space_group": "P-4m2", "property": "electric field gradients and quadrupole couplings", "method": {"name": "r²SCAN", "program": "dft", "known_error": "In our tests on 74 crystals, 83 quadrupole couplings of various elements lay typically 10% from the measured ones, and within 25% four times in five, though small ones can be far off."}, "notes": ["The gradients are for atoms at rest. Vzz is the tensor's principal value of largest size. A coupling is the size of eQVzz/h, for the isotope's tabulated quadrupole moment Q (Stone, IAEA, INDC(NDS)-0833, 2021). A site's number counts its element's sites in the structure's order.", "Spin–orbit coupling is left out, which can move the gradients at and beside In. In our tests it moved some heavy elements' by next to nothing, and Bi's in Bi₂Se₃ by over half."], "caution": "Some of these results are doubtful; see the notes after them.", "values": {"sites": {"Li1": {"Vzz_1e21_V_per_m2": 0.02}, "Li2": {"Vzz_1e21_V_per_m2": 0.0}, "Ni": {"Vzz_1e21_V_per_m2": null}, "Pd": {"Vzz_1e21_V_per_m2": null}, "Cd": {"Vzz_1e21_V_per_m2": -0.82, "asymmetry": 0.64}, "In": {"Vzz_1e21_V_per_m2": -1.37, "asymmetry": 0.83, "Vzz_axis": "at right angles to c", "isotope": "115In", "quadrupole_coupling_size_MHz": 25.6, "highest_NQR_line_MHz": 4.02}}}, "structure": {"cell": {"a": 4.517, "c": 6.476}, "sites": [["Li", "1a", 0, 0, 0], ["Li", "1c", 0.5, 0.5, 0.5], ["Ni", "1b", 0.5, 0.5, 0], ["Pd", "1d", 0, 0, 0.5], ["Cd", "2g", 0, 0.5, 0.2396], ["In", "2g", 0, 0.5, 0.7599]], "relaxed_in": "r²SCAN", "starting_structure": "a calculated one from the Open Quantum Materials Database"}, "ground_state": {"method": "r²SCAN", "program": "dft", "energy_above_hull_meV_per_atom": 14, "magnetic_order": "none"}, "notes_on_the_results": {"notes": ["In 10²¹ V/m², Vzz comes out as −0.04 (asymmetry 0.00) at Ni and +0.08 (asymmetry 0.00) at Pd. That isn't given as a value, since it changes much with the k-points.", "At In, a coarser mesh of k-points changes the gradient by 7%.", "By Löwdin's projections, In's p orbital along the axis of Vzz holds 1.01 electrons, and the two across it 0.99 each on average. These counts move charge from anions to cations, so they compare only between sites with like neighbours, and to about 0.03 electron. In our tests an imbalance of under 0.2 electron followed the gradient poorly.", "At Li2, Vzz is under 0.005 in size, and is counted as zero.", "At Li1 and Cd, a coarser mesh of k-points may change the gradient by up to a quarter, or by 0.04 × 10²¹ V/m² where it is small.", "At Li1 the asymmetry comes out as 0.00, and 7Li's coupling and highest NQR line as 0.017 and 0.009 MHz. Only Vzz is given as a value, and it shows only that the gradient is near zero, since in a metal so small a one may be mostly the k-mesh's noise.", "Where the asymmetry is near 1, Vzz's sign and axis say little."]}, "run_times": {"this_property": ["r²SCAN single point with electric field gradients (8 atoms, 2,916 k-points): 35 s on 16 vCPUs (Intel Xeon).", "r²SCAN single point with electric field gradients (8 atoms, 1,372 k-points): 67 s on 4 vCPUs (Intel Xeon).", "r²SCAN single point (8 atoms, 640 k-points): 49 s on 4 vCPUs (Intel Xeon).", "Together these used 17 vCPU-minutes."]}}